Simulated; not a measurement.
{"formula": "PbZrO3", "space_group": "Pbam", "property": "point defect", "of": {"defect": "Nb on Zr's site"}, "method": {"name": "DD-RSH-CAM supercell at one k-point, with the atoms relaxed from where r²SCAN left them after a search in PBEsol, and corrected for its size, with r²SCAN's changes of energy in a larger supercell of 160 atoms", "program": "VASP 6.6.1, with our DFT code for the band gap and the permittivities, and pydefect 0.10.1 for the correction", "known_error": "Seventeen donors' levels were 0.19 eV from measured ones on average, but the six deeper than 0.1 eV were 0.4 off and the worst 1.7; those tests had no larger supercell and no relaxation in the hybrid."}, "notes": ["Charges from +1 to −3 were calculated, in a supercell of 80 atoms whose images lie 10.1 Å apart. There, at one mean-value k-point, away from Γ, VASP relaxed 45 defect structures with PBEsol, and then, with r²SCAN, the best at each charge that the defect held. A relaxation stops, often at its first step in the second functional, once it is predicted to gain under 4 meV more in the first or 8 meV in the second, and that gain is counted. One that runs out of steps may have up to 50 meV left. The size correction (after Kumagai and Oba) uses a static permittivity of 45 to 153 by axis.", "VASP then relaxed the perfect cell and six of the defect's structures in DD-RSH-CAM, on the same lattice. The perfect cell's atoms moved by up to 0.09 Å, which gained 0.22 eV, and the defect's structures were given the same moves beforehand. The valence-band top is the perfect cell's highest level, moved by r²SCAN's step from its k-point to the true top. The gap of 4.38 eV is DD-RSH-CAM's by our DFT code on r²SCAN's structure, plus the 0.04 eV by which relaxing widened it at the cell's k-point. These values leave out spin–orbit coupling, which narrows the ground state's gap by 0.29 eV. DD-RSH-CAM's share of exact exchange falls from 100% at short range to 18% at long range, which is the inverse of the crystal's electronic permittivity, and is half way between at 0.4 Å. Where a band edge is made of d levels whose shell isn't full, DD-RSH-CAM's gap can be far too wide: by 1 to 3 eV in the monoxides from MnO to NiO (Liu et al., 2020, J. Phys.: Condens. Matter 32, 015502). In our tests it is 0.7 eV too wide in TiO₂, whose shell is empty, and in LiCoO₂, whose cobalt has no moment, it is 6.5 eV where HSE06 gives 4.2.", "The remaining notes are on the crystal's structure and ground state.", "The gap in r²SCAN is typically 20 to 30% too narrow, by our tests.", "With spin–orbit coupling a gap in r²SCAN is usually too narrow, so it needn't be nearer the real one than the gap without."], "caution": "Some of these results are doubtful; see the notes after them.", "structure": {"cell": {"a": 5.917, "b": 11.825, "c": 8.221}, "sites": [["Pb", "4g", 0.2027, 0.1302, 0], ["Pb", "4h", 0.1936, 0.1243, 0.5], ["Zr", "8i", 0.2397, 0.3762, 0.2504], ["O", "4e", 0, 0, 0.2964], ["O", "4f", 0, 0.5, 0.269], ["O", "4g", 0.1987, 0.9031, 0], ["O", "4h", 0.2233, 0.8444, 0.5], ["O", "8i", 0.0328, 0.2383, 0.2205]], "relaxed_in": "r²SCAN", "starting_structure": "a measured one from the Crystallography Open Database"}, "values": {"stable_charges": null, "transition_levels": null}, "ground_state": {"method": "r²SCAN", "program": "our DFT code", "energy_above_hull_meV_per_atom": 34, "magnetic_order": "none"}, "notes_on_the_results": {"notes": ["With r²SCAN, VASP also relaxed the states that are stable or nearly so in a larger supercell, of 160 atoms whose images lie 14.4 Å apart, and corrected them likewise. That changed their energies by +0.01 eV at +1, 0.00 eV at 0, +0.07 eV at −1, +0.06 eV at −2 and +0.19 eV at −3. DD-RSH-CAM wasn't run in that cell, and its energies at those charges are given the same changes. A still larger cell might move a level by up to as much again, either way.", "Its levels in DD-RSH-CAM aren't settled, since the perfect crystal itself gains 0.31 eV in that hybrid, on r²SCAN's lattice, by the distortion that the defect sets off.", "Counting from the valence-band top, the study from r²SCAN's energies, in HSE06's gap of 3.9 eV, has (+1/0) at 2.96 eV; (0/−2) unsettled at 3.71 eV; (−2/−3) at 3.73 eV. That puts (+1/0) 0.89 eV and (−2/−3) 0.12 eV below HSE06's conduction-band bottom. That study's energy at a charge of 0 isn't plain r²SCAN's, whose self-interaction tends to spread a carrier. The trapped electron's energy is taken from its orbital, as calculated in the same structure without that carrier. Not all of that study's levels are settled.", "These further numbers aren't settled. By DD-RSH-CAM's own states, at +1, 0, −1, −2 and −3, (+1/0) lies 0.49 eV below the conduction-band bottom, (0/−2) lies 0.39 eV below the conduction-band bottom and (−2/−3) lies 0.22 eV below the conduction-band bottom.", "The remaining notes are on the crystal's structure and ground state.", "The ground state's band edges weren't searched for again with spin–orbit coupling, so its gap with that may be too wide."]}, "run_times": {"this_property": ["Our DFT code, r²SCAN DFPT permittivity and Born charges with their ground state (40 atoms, 16 k-points, further k-points of its own for the field's response): 35 s on 16 vCPUs (AMD EPYC).", "Our DFT code, RPA@r²SCAN dielectric matrix at one q-point with its ground state (40 atoms, 2 k-points, 2,400 empty bands, 100 eV screening cutoff): 3.2 min on 16 vCPUs (AMD EPYC).", "Our DFT code, DD-RSH-CAM single point (40 atoms, 18 k-points): 2.2 min on 32 vCPUs (AMD EPYC).", "Our DFT code, DD-RSH-CAM's screened stand-in single point with band energies (40 atoms, 18 k-points, bands at 5 k-points): 4.5 min on 32 vCPUs (AMD EPYC).", "Our DFT code, r²SCAN single point (40 atoms, 16 k-points): 17 s on 4 vCPUs (AMD EPYC).", "Our DFT code, HSE06 single point with band energies (40 atoms, 18 k-points, bands at 5 k-points): 3.3 min on 32 vCPUs (AMD EPYC).", "Our DFT code, r²SCAN single point with band energies (40 atoms, 32 k-points, bands at 4 k-points): 9 s on 16 vCPUs (AMD EPYC).", "Our DFT code, r²SCAN DFPT Γ-point phonons, permittivity and Born charges with their ground state (40 atoms, 16 k-points, further k-points of its own for the field's response): 2.6 min on 16 vCPUs (AMD EPYC).", "Our DFT code, r²SCAN DFPT Γ-point phonons with their ground state (40 atoms, 72 k-points): 5.9 min on 16 vCPUs (AMD EPYC).", "pydefect, finite-size charge corrections, 66 runs: 2 to 6 s each on 4 vCPUs, summing to 2.9 min.", "Its runs, timed or not, include those on the perfect crystal, and the semilocal search for the defect's structures."]}}